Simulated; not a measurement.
{"formula": "CaMgAl", "space_group": "Amm2", "property": "orbital make-up of the electronic states", "method": {"name": "r²SCAN, with Löwdin's projections of the states", "program": "our DFT code", "known_error": "In our tests on 61 crystals, our DFT code and VASP agreed within 0.05 eV on a centre and 1 point on a share nine times in ten, but another choice of orbitals often changes a share by 10 to 60% of itself, and typically moves a centre by 0.1 eV, or by 0.3 for an early metal's d and 0.7 for a metal's p."}, "notes": ["Our DFT code projects the states on free atoms' orbitals, made orthogonal by Löwdin's method, and our own script averages over energy, so counts and shares are approximate.", "A shell's centre is the mean energy of the middle 80% of its filled states, over all its element's atoms, and its marks are the means around their 10% and 90% points. Its count includes its share of the bonds, so a formally empty shell has one too.", "Energies are from the Fermi level, and states are counted down to −17 eV. A shell may have gaps between its marks, so its centre is a mean and needn't be a level. Weight in a distant band can pull a mark far out, and the centre too.", "Densities of states are of both spins, and are converged to about 5%, except beside narrow peaks and in dips. Those at the Fermi level are averaged over about 0.1 eV, so beside a steep edge they take in its tail.", "The rest of the states lies in shells that aren't named, such as most elements' outer s, or in no orbital, as between the atoms. Most metals' empty p shells aren't projected on, so their neighbours' counts and shares take in part of that weight.", "The empty d shell of Ca is projected on for the shares, and not for the counts.", "The d shell of Ca is wide enough to take in part of the neighbours' states, so its weight at the Fermi level can be too high."], "values": {"filled_shells": {"Al 3p": {"electrons_per_atom": 3.1, "centre_eV": -2.17, "lower_mark_eV": -5.1, "upper_mark_eV": -0.5}}, "states_at_the_fermi_level_per_eV_per_atom": 0.49, "mean_states_per_eV_per_atom_in_ranges_from_the_fermi_level": {"−1.5 to 0 eV": 0.51, "−0.3 to 0 eV": 0.44, "0 to 0.3 eV": 0.47, "0 to 1.5 eV": 0.53}, "shares_at_the_fermi_level_percent": {"Ca 3d": 38, "Al 3p": 32, "the rest": 30}, "states_at_the_fermi_level_per_eV_per_atom_of_its_element": {"Ca 3d": 0.55, "Al 3p": 0.47}}, "structure": {"cell": {"a": 9.568, "b": 5.933, "c": 10.277}, "sites": [["Ca", "4c", 0.1944, 0, 0], ["Ca", "4c", 0.3237, 0, 0.3353], ["Mg", "4c", 0.2613, 0, 0.6633], ["Mg", "4d", 0, 0.2464, 0.2514], ["Al", "2a", 0, 0, 0.4962], ["Al", "2b", 0.5, 0, 0.8401], ["Al", "4e", 0.5, 0.2396, 0.0803]], "relaxed_in": "r²SCAN", "starting_structure": "a calculated one from the Alexandria database"}, "ground_state": {"method": "r²SCAN", "program": "our DFT code", "energy_above_hull_meV_per_atom": 26, "magnetic_order": "none"}, "notes_on_the_results": {"notes": ["Within 1.5 eV of the Fermi level the density of states, per eV and atom and averaged over about 0.1 eV, is highest (0.64) at +0.95 eV. Within 1.5 eV of the Fermi level it is lowest (0.42) at −0.15 eV."]}, "run_times": {"this_property": ["Our DFT code, r²SCAN single point with density of states, 2 runs (12 atoms, 196 k-points, 1,183-point k-mesh for the density of states): 42 to 43 s each on 16 vCPUs (AMD EPYC).", "Of these, the runs added for the analysis of the shells (methods run: r²SCAN) used 11 vCPU-minutes.", "Of these, the runs added for the analysis of the Fermi level (methods run: r²SCAN) used 11 vCPU-minutes.", "A calculation may also rest on runs that weren't added for it."]}}